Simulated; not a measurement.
{"formula": "ZrTe6Cl6", "space_group": "Pbcm", "property": "band gap", "method": {"name": "HSE06, without phonons or spin–orbit coupling, but for the values that name the coupling", "program": "dft", "known_error": "In our tests on 150 semiconductors to which it gave 1 to 4 eV, HSE06 missed the measured gap by 0.3 eV on average, and was up to about 1 eV too narrow in ionic ones."}, "notes": ["HSE06's band edges were sought on its k-mesh, at points where the ground state's bands lie at or near their edges, and where its own levels pointed to a narrower gap. So a place that symmetry doesn't fix is usually taken from those bands, and is only rough.", "The change that spin–orbit coupling makes to the gap is from HSE06 made self-consistent with it.", "In our tests on 16 gaps under 4 eV, HSE06 with the coupling was 0.2 eV narrower than measured on average, and it can be 1 eV narrower in an ionic crystal.", "Coordinates of k are in the reciprocal axes of the conventional cell."], "structure": {"cell": {"a": 10.952, "b": 10.947, "c": 13.171}, "sites": [["Zr", "4d", 0.2372, 0.2017, 0.25], ["Te", "4c", 0.5167, 0.25, 0], ["Te", "4d", 0.2296, 0.7636, 0.25], ["Te", "8e", 0.1138, 0.6297, 0.5251], ["Te", "8e", 0.3203, 0.5988, 0.1011], ["Cl", "4d", 0.0668, 0.0566, 0.25], ["Cl", "4d", 0.4135, 0.3379, 0.25], ["Cl", "8e", 0.1428, 0.1695, 0.6173], ["Cl", "8e", 0.3426, 0.0739, 0.1187]], "relaxed_in": "r²SCAN+rVV10", "starting_structure": "a measured one from the Crystallography Open Database"}, "values": {"band_gap_eV": 1.84, "gap_type": "indirect, but nearly direct", "valence_top_at": "Γ", "conduction_bottom_at": "near k = (0.01, 0.37, 0.17)", "least_direct_gap_eV": 1.87, "least_direct_gap_at": "Γ", "band_gap_with_spin_orbit_eV": 1.72, "gap_type_with_spin_orbit": "indirect", "least_direct_gap_with_spin_orbit_eV": 1.76}, "ground_state": {"method": "r²SCAN+rVV10", "program": "dft", "energy_above_hull_meV_per_atom": 0, "band_gap_eV": 1.33, "band_gap_with_spin_orbit_eV": 1.23, "magnetic_order": "none"}, "notes_on_the_results": {"notes": ["At their nearest, the two edges' k-points lie 0.23 Å⁻¹ apart."]}, "run_times": {"this_property": ["HSE06 single point with band energies (52 atoms, 4 k-points, bands at 1 k-point): 55 s on 32 vCPUs (Intel Xeon).", "HSE06+SOC single point with band energies (52 atoms, 4 k-points, bands at 1 k-point): 8.2 min on 32 vCPUs (Intel Xeon).", "Together these used 4.9 vCPU-hours."]}}